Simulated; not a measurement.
{"title": "Dissociative adsorption, on bare InAs(110): MoO₂Cl₂ dissociates at its bond to Cl", "sort": "dissociative adsorption", "process": "Steps of this sort occur in chemical vapour and atomic layer deposition. These molecules and this surface are one of many combinations that were calculated for comparison, and need not be a working process.", "equation": "MoO₂Cl₂ → MoO₂Cl* + Cl*", "notation": "A star marks what is bound to the surface.", "surface": "bare InAs(110)", "molecules": ["MoO₂Cl₂, dichlorodioxomolybdenum"], "series": [{"series": "on several surfaces: MoO₂Cl₂ dissociates at its bond to Cl", "what_changes": "the surface", "here": "bare InAs(110)"}], "method": {"slab": "The slab was cut from the bulk crystal, with 5 atomic layers and a bare, relaxed back. The lowest 2 are held. The cell has r²SCAN+rVV10's own lattice constants. For this record DFT relaxed all but the 24 held atoms of the slab's 60 (In₃₀As₃₀), in a periodic cell of 12.90 by 12.16 Å at 90° (1.57 nm²) that is 27.5 Å high.", "dft": "Plane-wave PAW DFT in our DFT code, with a cutoff of 540 eV (around which the plane waves fade out), a 2×2 mesh of k-points shifted from Γ by 0.5 and 0.5 of a step, Gaussian smearing of 0.01 eV and a dipole correction. Each gas is one molecule in a box, at the same cutoff. Structures were converged on r²SCAN+rVV10's own forces, to 0.03 eV/Å unless a doubt says otherwise, by our optimiser, in which a learned potential only chooses the next point. Each energy is then a single point with a search for lower electronic states, magnetic ones included. The values in HSE06-D3(BJ), rev-vdW-DF2 and RPBE are such single points on r²SCAN+rVV10's structures, and not those methods' own minima or saddles. RPBE has no dispersion term, so can put a state that dispersion binds, as it does a large adsorbed molecule, far too high.", "search": "Paths were searched with the potential PET-MAD (PET-MAD-S 1.6, learned from r²SCAN without spin), with D3(BJ) added. From 4 choices of reacting atoms it relaxed 224 poses with the bonds half made, tried to climb from 32 of them to saddles, and drove the bonds from 20 other starts, and found 35 paths, repeats included. The choices were of these sorts: with the molecule's Mo brought to an As atom bonded to three In, and its Cl to an In atom bonded to three As, across the bond between those; with the molecule's Mo brought to an As atom bonded to four In, and its Cl to an In atom bonded to three As, across the bond between those. A second learned potential made 162 further searches for saddles and relaxed 200 poses of the adsorbed gas. 8 of the lowest paths were then tried in DFT. The record gives one that runs downhill from the gas if there is one, and otherwise the lowest, preferring those without side reactions. Each saddle has a negative curvature in DFT, and was followed down on both sides. A lower path, or another reaction altogether, may exist. Any barrier between the gas and the path's start wasn't searched for in DFT.", "zero_point_terms": "They are harmonic, from the vibrations of 11 atoms at and around the reacting bonds, with all the others held. Each is for r²SCAN+rVV10's own states, and needn't suit a method whose value is between others.", "warnings": "The optimiser's points go through the program's interface for dynamics, which can warn of a trajectory's energy whenever the search jumps to an unrelated structure. A real change of electronic state at a given structure shows against its single point, and is then listed as a doubt."}, "known_errors": ["This sort of step missed our check against measurements. Against 2 measured activation energies of water's and methanol's sticking on Si(001), with zero-point terms added, r²SCAN+rVV10 was off by 0.45 eV on average (123% of their mean size), and too low in each. On the same structures the error was 0.27 eV (74%) in HSE06-D3(BJ), 0.33 eV (92%) in rev-vdW-DF2, 0.15 eV (40%) in RPBE. An apparent activation energy of sticking is only a rough measure of the saddle's energy from the gas. No precursor was checked.", "In 97 random steps of this kind, searched with one potential, a second search with twice the tries found a path more than 0.1 eV lower, or one with no barrier, in 16, where barriers averaged 0.9 eV. Three slower ones hadn't ended, and neither search can find a mechanism that wasn't among its routes.", "On our structures, mostly of non-metals, VASP's single points repeated 133 of r²SCAN+rVV10's barriers to 0.008 eV on average (1% of their mean size), and 159 reaction energies to 0.012 eV (1%). A finer k-mesh moved such values by under 0.01 eV on average (under 1%), and by 0.17 eV at most.", "Energies are electronic ones, extrapolated to no smearing, with no zero-point, thermal or entropy terms and no spin–orbit coupling. They hold for this slab and coverage, and the slab's size wasn't varied for this case."], "reacting_bonds": {"site_and_mechanism": "with the molecule's Mo brought to an As atom bonded to three In, and its Cl to an In atom bonded to three As, across the bond between those", "bonds_to_form": ["Mo61–As55", "Cl64–In49"], "bonds_to_break": ["Mo61–Cl64"], "bonds_free_to_break_or_stay": ["As55–In49"]}, "outcome": "One saddle was found on the path.", "values": [{"quantity": "barrier", "definition": "The energy of the saddle less that of the adsorbed complex. The path itself starts 0.04 eV above the latter, and no barrier between those two was calculated.", "eV": {"r²SCAN+rVV10": 0.17, "HSE06-D3(BJ)": 0.22, "rev-vdW-DF2": 0.21, "RPBE": 0.18}, "agreement": "The slab's 3 methods with dispersion span 0.05 eV, or 29% of r²SCAN+rVV10's value.", "zero_point_term_to_add_eV": {"r²SCAN+rVV10": 0.0}}, {"quantity": "saddle's energy from the gas", "definition": "The energy of the saddle less that of the reactants apart. It's negative where the saddle lies below the gas's level.", "eV": {"r²SCAN+rVV10": -1.23, "HSE06-D3(BJ)": -1.39, "rev-vdW-DF2": -0.95, "RPBE": 0.09}, "agreement": "The slab's 3 methods with dispersion agree on the sign, and span 0.44 eV, or 36% of r²SCAN+rVV10's value. RPBE, without dispersion, has the opposite sign to r²SCAN+rVV10.", "zero_point_term_to_add_eV": {"r²SCAN+rVV10": 0.0}}, {"quantity": "reverse barrier", "definition": "The energy of the saddle less that of the path's end.", "eV": {"r²SCAN+rVV10": 0.52, "HSE06-D3(BJ)": 0.53, "rev-vdW-DF2": 0.51, "RPBE": 0.56}, "agreement": "The slab's 3 methods with dispersion span 0.02 eV, or 4% of r²SCAN+rVV10's value.", "zero_point_term_to_add_eV": {"r²SCAN+rVV10": 0.0}}, {"quantity": "adsorption energy", "definition": "The energy of the adsorbed complex less that of the reactants apart. It's negative where the gas binds, before it reacts. Only places near the reacting sites were searched.", "eV": {"r²SCAN+rVV10": -1.4, "HSE06-D3(BJ)": -1.61, "rev-vdW-DF2": -1.16, "RPBE": -0.09}, "agreement": "The slab's 3 methods with dispersion agree on the sign, and span 0.45 eV, or 32% of r²SCAN+rVV10's value. RPBE, without dispersion, has the same sign as r²SCAN+rVV10.", "zero_point_term_to_add_eV": {"r²SCAN+rVV10": 0.01}}, {"quantity": "reaction energy", "definition": "The energy of the path's end less that of the reactants apart. It's negative where the step releases energy. The product is the minimum in which this path ends, and may not be the lowest.", "eV": {"r²SCAN+rVV10": -1.74, "HSE06-D3(BJ)": -1.92, "rev-vdW-DF2": -1.46, "RPBE": -0.48}, "agreement": "The slab's 3 methods with dispersion agree on the sign, and span 0.46 eV, or 26% of r²SCAN+rVV10's value. RPBE, without dispersion, has the same sign as r²SCAN+rVV10.", "zero_point_term_to_add_eV": {"r²SCAN+rVV10": 0.0}}], "rate_constants": {"about": "log₁₀ of rates in s⁻¹ over one saddle at one site, by harmonic transition-state theory. Each takes its method's energies, and r²SCAN+rVV10's quantum vibrations of the atoms that the zero-point terms cover, with those under 50 cm⁻¹ raised to that. The spread is that of the methods with dispersion. It isn't the whole error, since tunnelling, other paths, anharmonic motion and the other atoms' entropy are left out. None is given where a barrier is too low for the theory, or from a molecule that the method binds by under 3kT. They haven't been checked against measurements, and aren't rates of growth or etching.", "tables": [{"of": "From the adsorbed complex over the saddle. The molecule can desorb instead, so this doesn't rank gases by how readily they react.", "rates": [{"celsius": 100, "log10_per_second": {"r²SCAN+rVV10": 10.2, "HSE06-D3(BJ)": 9.5, "rev-vdW-DF2": 9.8, "RPBE": null}, "spread_in_decades": 0.7}, {"celsius": 200, "log10_per_second": {"r²SCAN+rVV10": 10.7, "HSE06-D3(BJ)": 10.2, "rev-vdW-DF2": 10.3, "RPBE": null}, "spread_in_decades": 0.5}, {"celsius": 300, "log10_per_second": {"r²SCAN+rVV10": 11.0, "HSE06-D3(BJ)": 10.6, "rev-vdW-DF2": 10.7, "RPBE": null}, "spread_in_decades": 0.4}, {"celsius": 400, "log10_per_second": {"r²SCAN+rVV10": 11.2, "HSE06-D3(BJ)": 10.9, "rev-vdW-DF2": 11.0, "RPBE": null}, "spread_in_decades": 0.3}]}, {"of": "Backwards from the path's end over the saddle.", "rates": [{"celsius": 100, "log10_per_second": {"r²SCAN+rVV10": 4.8, "HSE06-D3(BJ)": 4.7, "rev-vdW-DF2": 5.0, "RPBE": 4.2}, "spread_in_decades": 0.3}, {"celsius": 200, "log10_per_second": {"r²SCAN+rVV10": 6.3, "HSE06-D3(BJ)": 6.2, "rev-vdW-DF2": 6.4, "RPBE": 5.8}, "spread_in_decades": 0.2}, {"celsius": 300, "log10_per_second": {"r²SCAN+rVV10": 7.3, "HSE06-D3(BJ)": 7.2, "rev-vdW-DF2": 7.4, "RPBE": 6.9}, "spread_in_decades": 0.2}, {"celsius": 400, "log10_per_second": {"r²SCAN+rVV10": 7.9, "HSE06-D3(BJ)": 7.9, "rev-vdW-DF2": 8.0, "RPBE": 7.6}, "spread_in_decades": 0.1}]}]}, "notes": ["A separate search over sites and conformers found no product of this equation alone that lies more than 0.05 eV below this path's.", "In the potential, 4 of the 35 paths that were found reached the product with no saddle."], "states": {"about": "All of these are r²SCAN+rVV10's, unless a key names another method. An atom's number is its place in the cell, and a bonded neighbour is any atom within about 1.3 times the sum of the covalent radii, which at a saddle can be a mere contact. Energies count from the surface before the step, with any arriving gas far away. An imaginary wavenumber is from DFT's curvature along a direction that the optimiser's model gave, so its size is a lower limit. A slab's gap and edges are those of the whole thin slab at its k-points, surface states and underside included, so they aren't the material's own. Those points omit Γ, so they can overstate even the slab's gap, and serve only to compare states. Where a molecule has no bound empty level, its LUMO is a state of its box. The dipole is the whole cell's, and is positive where its positive end is on top.", "in_order": [{"state": "the surface before the step", "is": "a minimum", "lengths_Å": {"As55–In49": 2.61}, "bonded_neighbours_Å": {"In49": "As43 2.60, As55 2.61, As59 2.61", "As55": "In51 2.61, In49 2.61, In40 2.66"}, "bader_charges_e": {"In49": 0.74, "As55": -0.68}, "gap_eV": {"r²SCAN+rVV10": 1.69, "HSE06-D3(BJ)": 2.0}, "band_edges_from_the_vacuum_eV": {"r²SCAN+rVV10": {"highest_filled": -5.4, "lowest_empty": -3.71}, "HSE06-D3(BJ)": {"highest_filled": -5.54, "lowest_empty": -3.54}}, "dipole_e_Å": 0.0}, {"state": "the arriving gas", "is": "a molecule of MoO₂Cl₂", "lengths_Å": {"Mo61–Cl64": 2.25}, "bonded_neighbours_Å": {"Mo61": "O62 1.68, O63 1.68, Cl65 2.25, Cl64 2.25", "Cl64": "Mo61 2.25"}, "bader_charges_e": {"Mo61": 2.46, "Cl64": -0.48}, "homo_lumo_gap_eV": {"r²SCAN+rVV10": 4.18, "HSE06-D3(BJ)": 5.28}}, {"state": "the adsorbed complex", "is": "a minimum off the path, the lowest that was found with the gas whole, which may lie at another site", "energy_eV": -1.4, "lengths_Å": {"Mo61–Cl64": 2.28, "Mo61–As56": 2.68, "O63–In51": 2.33}, "bonded_neighbours_Å": {"In51": "O63 2.33, As55 2.62, As45 2.62, As57 2.64", "As56": "In52 2.65, In50 2.67, In39 2.69, Mo61 2.68", "Mo61": "O62 1.69, O63 1.72, Cl64 2.28, Cl65 2.53, As56 2.68", "O63": "Mo61 1.72, In51 2.33", "Cl64": "Mo61 2.28"}, "bader_charges_e": {"In51": 0.92, "As56": -0.76, "Mo61": 2.31, "O63": -0.94, "Cl64": -0.48, "sum over the atoms from the gas": -0.55}, "gap_eV": {"r²SCAN+rVV10": 1.26, "HSE06-D3(BJ)": 1.68}, "dipole_e_Å": -0.31, "other_bonds_since_the_reactants": "In49–Cl65, In51–O63 and As56–Mo61 formed"}, {"state": "the path's start", "is": "a minimum", "energy_eV": -1.36, "lengths_Å": {"Mo61–As55": 2.72, "Cl64–In49": 4.14, "Mo61–Cl64": 2.36, "As55–In49": 2.65}, "other_bonds_since_the_reactants": "In50–O62 and In52–O63 formed"}, {"state": "the saddle", "is": "a saddle", "energy_eV": -1.23, "lengths_Å": {"Mo61–As55": 2.51, "Cl64–In49": 2.52, "Mo61–Cl64": 3.09, "As55–In49": 2.69}, "angles_deg": {"Cl64–Mo61–As55": 70, "In49–As55–Mo61": 100, "Mo61–Cl64–In49": 90, "As55–In49–Cl64": 77}, "imaginary_wavenumber_per_cm": 69, "bonded_neighbours_Å": {"In49": "Cl64 2.52, As59 2.59, As43 2.68, As55 2.69", "As55": "Mo61 2.51, In40 2.64, In51 2.66, In49 2.69", "Mo61": "O62 1.71, O63 1.72, Cl65 2.26, As55 2.51", "Cl64": "In49 2.52"}, "bader_charges_e": {"In49": 0.97, "As55": -0.79, "Mo61": 2.21, "Cl64": -0.65, "sum over the atoms from the gas": -0.7}, "gap_eV": {"r²SCAN+rVV10": 1.16, "HSE06-D3(BJ)": 1.62}, "dipole_e_Å": -0.35, "other_bonds_since_the_reactants": "In50–O62 and In52–O63 formed"}, {"state": "the path's end", "is": "a minimum", "energy_eV": -1.74, "lengths_Å": {"Mo61–As55": 2.45, "Cl64–In49": 2.38, "Mo61–Cl64": 5.01, "As55–In49": 2.82}, "bonded_neighbours_Å": {"In49": "Cl64 2.38, As59 2.60, As43 2.63, As55 2.82", "As55": "Mo61 2.45, In51 2.70, In40 2.74, In49 2.82", "Mo61": "O62 1.72, O63 1.72, Cl65 2.24, As55 2.45", "Cl64": "In49 2.38"}, "bader_charges_e": {"In49": 1.02, "As55": -0.78, "Mo61": 2.15, "Cl64": -0.64, "sum over the atoms from the gas": -0.8}, "gap_eV": {"r²SCAN+rVV10": 0.83, "HSE06-D3(BJ)": 1.17}, "dipole_e_Å": -0.26, "other_bonds_since_the_reactants": "In50–O62 and In52–O63 formed"}]}, "structures": {"about": "Positions in Å of the reacting groups and the atoms that hold them, with the vacuum along +z. The slab is periodic in its plane, so two bonded atoms may be printed a cell apart. The minima and saddles are r²SCAN+rVV10's.", "the path's start": "In40 6.46 3.09 12.56; As43 4.31 -1.55 12.75; In49 4.16 0.42 14.44; In50 4.35 6.32 14.56; In51 8.76 0.44 14.41; In52 8.51 6.27 14.58; As55 6.46 1.69 14.82; As59 2.11 1.80 15.15; Mo61 6.36 3.72 16.63; O62 4.98 4.49 15.96; O63 7.79 4.37 15.90; Cl64 5.91 1.79 17.93; Cl65 6.59 4.77 18.65", "the saddle": "In40 6.49 3.19 12.40; As43 4.29 -1.51 12.91; In49 4.15 0.41 14.78; In50 4.34 6.23 14.60; In51 8.90 0.35 14.32; In52 8.51 6.27 14.58; As55 6.55 1.58 14.49; As59 2.05 1.89 15.11; Mo61 6.43 3.30 16.33; O62 5.00 4.19 16.01; O63 7.72 4.33 15.84; Cl64 4.91 0.74 17.16; Cl65 6.90 3.02 18.52", "the path's end": "In40 6.44 3.17 12.47; As43 4.29 -1.53 12.74; In49 4.04 0.09 14.79; In50 4.37 6.33 14.58; In51 8.84 0.41 14.37; In52 8.54 6.32 14.55; As55 6.43 1.59 14.71; As59 2.12 1.80 15.17; Mo61 6.50 3.48 16.26; O62 5.11 4.43 15.92; O63 7.91 4.42 15.91; Cl64 4.70 -1.16 16.71; Cl65 6.51 2.69 18.35"}, "run_times": ["search for the step's paths with the learned potential PET-MAD and D3(BJ) (65 atoms): 1,608 s on 16 vCPUs (Intel Xeon).", "first guesses at the step's saddles with the learned potential PET-MAD and D3(BJ) (65 atoms): 149 s on 16 vCPUs (Intel Xeon).", "searches for saddles and their ends with a learned potential, and not DFT, 3 runs (65 atoms): 5 to 60 s each on one shared H100.", "turning groups about their bonds, with no energies: 2 s on 4 vCPUs (Intel Xeon).", "relaxations with a learned potential, and not DFT, 2 runs (65 atoms): 31 to 47 s each on one shared H100.", "checks of the proposed structures with the learned potential PET-MAD and D3(BJ), 2 runs (65 atoms): 10 to 83 s each on 8 vCPUs (AMD EPYC, Intel Xeon).", "r²SCAN+rVV10 relaxation in our DFT code, with the learned potential PET-MAD choosing the steps, 9 runs (60 to 65 atoms): 76 to 322 s each on 16 vCPUs (AMD EPYC, AMD EPYC 9755, Intel Xeon).", "r²SCAN+rVV10 single point in our DFT code, with a search for lower electronic states, 12 runs (60 to 65 atoms): 176 to 828 s each on 16 vCPUs (AMD EPYC, Intel Xeon).", "r²SCAN+rVV10 relaxation of a molecule in our DFT code, with the learned potential PET-MAD choosing the steps (5 atoms): 17 s on 8 vCPUs (AMD EPYC).", "r²SCAN+rVV10 single point of a molecule in our DFT code, with a search for lower electronic states (5 atoms): 25 s on 8 vCPUs (AMD EPYC).", "r²SCAN+rVV10 search for saddles and their ends in our DFT code, with the learned potential PET-MAD choosing the steps (65 atoms): 13,089 s on 16 vCPUs (Intel Xeon).", "search for the lowest product with the learned potential PET-MAD and D3(BJ) (65 atoms): 215 s on 16 vCPUs (AMD EPYC).", "rev-vdW-DF2 single point of a molecule in our DFT code, with a search for lower electronic states (5 atoms): 18 s on 8 vCPUs (AMD EPYC).", "RPBE single point of a molecule in our DFT code, with a search for lower electronic states (5 atoms): 9 s on 8 vCPUs (AMD EPYC).", "HSE06-D3(BJ) single point of a molecule in our DFT code, with a search for lower electronic states (5 atoms): 19 s on 8 vCPUs (AMD EPYC).", "rev-vdW-DF2 single point in our DFT code, with a search for lower electronic states (60 atoms): 91 s on 16 vCPUs (AMD EPYC).", "RPBE single point in our DFT code, with a search for lower electronic states (60 atoms): 133 s on 16 vCPUs (AMD EPYC).", "HSE06-D3(BJ) single point in our DFT code, with a search for lower electronic states (60 atoms): 1,375 s on 16 vCPUs (Intel Xeon).", "rev-vdW-DF2 single points on 3 structures in our DFT code, with a search for lower electronic states (65 atoms): 373 s on 16 vCPUs (AMD EPYC).", "RPBE single points on 3 structures in our DFT code, with a search for lower electronic states (65 atoms): 470 s on 16 vCPUs (Intel Xeon).", "HSE06-D3(BJ) single points on 3 structures in our DFT code, with a search for lower electronic states (65 atoms): 3,755 s on 16 vCPUs (AMD EPYC).", "r²SCAN+rVV10 force constants by finite differences in our DFT code, 4 runs (60 to 65 atoms): 707 to 3,878 s each on 16 vCPUs (AMD EPYC, Intel Xeon).", "r²SCAN+rVV10 force constants by finite differences in our DFT code (5 atoms): 70 s on 8 vCPUs (AMD EPYC)."]}